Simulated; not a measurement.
{"formula": "HgZnSeS", "space_group": "R3m", "property": "infrared spectrum", "method": {"name": "r²SCAN+rVV10, from the harmonic vibrations at Γ and the Born charges, with the response to a field in r²SCAN", "program": "dft", "known_error": "In our tests of r²SCAN on 200 measured infrared and Raman lines of 41 crystals, half of the frequencies were within 1.6% and nine in ten within 7%, soft ones worst, but no intensity was compared with a measurement."}, "notes": ["By symmetry, the optical modes are 3A1 + 3E, seen in both Raman and infrared spectra.", "Only a few kinds of bond are examined in naming a mode's motion, so it may also stretch others.", "The lines are at their harmonic, transverse frequencies. Stability away from Γ wasn't calculated. Intensities are areas, averaged over directions and for a mole of the formula as it's written. A relative one has the largest as 100. Brackets give the direction of the field that is absorbed. Only the main shares of the kinetic energy are given.", "The values leave out spin–orbit coupling.", "The remaining notes are on the crystal's structure and ground state.", "Without spin–orbit coupling, a narrow gap in r²SCAN+rVV10 of a compound of Sb, Te, Hg or Tl can be too wide as well as too narrow."], "values": {"infrared_active_lines": 6, "strongest_line_cm-1": 192, "its_intensity_km_per_mol": 551, "total_intensity_km_per_mol": 1137, "highest_polar_longitudinal_frequency_cm-1": 329, "lines": [{"frequency_cm-1": 32, "symmetry": "E (⊥ c)", "relative_intensity": 1, "raman_active": true, "kinetic_energy": "Hg 38%, Se 32%, Zn 29%"}, {"frequency_cm-1": 126, "symmetry": "A1 (∥ c)", "relative_intensity": 10, "raman_active": true, "kinetic_energy": "Hg 45%, Zn 30%"}, {"frequency_cm-1": 185, "symmetry": "A1 (∥ c)", "relative_intensity": 20, "raman_active": true, "kinetic_energy": "Se 62%, Zn 36%"}, {"frequency_cm-1": 192, "symmetry": "E (⊥ c)", "relative_intensity": 100, "raman_active": true, "kinetic_energy": "Zn 48%, Se 35%, S 15%"}, {"frequency_cm-1": 213, "symmetry": "E (⊥ c)", "relative_intensity": 32, "raman_active": true, "kinetic_energy": "S 75%"}, {"frequency_cm-1": 301, "symmetry": "A1 (∥ c)", "relative_intensity": 43, "raman_active": true, "kinetic_energy": "S 78%, Zn 17%", "motion": "stretches Zn–S"}]}, "structure": {"cell": {"a": 4.069, "c": 20.016}, "sites": [["Hg", "3a", 0, 0, 0], ["Zn", "3a", 0, 0, 0.4971], ["Se", "3a", 0, 0, 0.8687], ["S", "3a", 0, 0, 0.3819]], "relaxed_in": "r²SCAN+rVV10", "starting_structure": "a calculated one from the Alexandria database"}, "ground_state": {"method": "r²SCAN+rVV10", "program": "dft", "energy_above_hull_meV_per_atom": 84, "magnetic_order": "none"}, "notes_on_the_results": {"notes": ["The Born charges, as means over directions and each element's atoms, are 2.69 for Hg, 2.14 for Zn, −2.16 for Se and −2.68 for S."]}, "run_times": {"this_property": ["r²SCAN+rVV10 finite-difference Γ-point phonons with their ground state (4 atoms, 500 k-points): 64 s on 4 vCPUs (Intel Xeon).", "r²SCAN DFPT permittivity and Born charges with their ground state (4 atoms, 500 k-points, further k-points of its own for the field's response): 37 s on 4 vCPUs (AMD EPYC 9R45).", "Together these used 6.7 vCPU-minutes."]}}